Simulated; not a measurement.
{"formula": "Al2O3", "space_group": "C2/m", "property": "relaxed structure and formation energy", "method": {"name": "r²SCAN", "program": "dft", "known_error": "On oxides and halides in our tests, it missed measured formation enthalpies by 0.07 eV per atom and volumes by 1% on average. Its competing phases and elements may have used any of our builds. Put on one zero, their energies agreed within 0.13 meV per atom in nine of ten, but about one magnetic run in fifty ended in another state."}, "notes": ["A learned potential took the relaxation's first steps, and DFT finished it. No distortion of lower symmetry was looked for, except any that an order of spins or orbitals brings, so the crystal may be unstable against one.", "The hull is built from a list of measured and predicted phases of these elements, in the same method. Most of those were relaxed by a learned potential and then loosely by DFT, which in a few left the potential's cell as it was.", "A label such as Al1 counts that element's sites, in the structure's order.", "A crystal with this formula and space group has been made, but this one began from another, predicted structure, and needn't have the same arrangement of atoms.", "The formation energy is relative to fcc Al and O₂ molecules.", "The gap in r²SCAN is typically 20 to 30% too narrow, by our tests."], "caution": "Some of these results are doubtful; see the notes after them.", "values": {"formation_energy_eV_per_atom": -3.255, "energy_above_hull_meV_per_atom": 53, "cohesive_energy_eV_per_atom": 6.4, "band_gap_eV": 4.89, "density_g_per_cm3": 3.68, "volume_Å3_per_atom": 9.2, "magnetic_order": "none", "dimensions_of_bonding": 3, "is_polar": false, "nearest_neighbours_Å": {"Al–O": 1.74}, "neighbours": {"Al1, Al3, Al6 and Al7": "6 O at 1.81 to 1.99 Å [AlO₆ octahedron, uneven bonds, angles 80 to 102°]", "Al2 and Al5": "4 O at 1.74 to 1.84 Å [AlO₄ tetrahedron, angles 104 to 114°]", "Al4": "4 O (1 at 1.74 and 3 at 1.85 Å) [AlO₄ tetrahedron]", "O1, O3 and O5": "4 Al at 1.81 to 1.96 Å", "O2, O7 and O8": "3 Al at 1.74 to 1.91 Å", "O4": "3 Al (1 at 1.74 and 2 at 1.89 Å)", "O6 and O9": "4 Al at 1.85 to 1.99 Å"}, "shortest_distances_of_other_pairs_Å": {"Al–Al": 2.74}, "lowest_mixture_of_other_formulas": [{"formula": "Al5O8", "space_group": "P6_3mc", "share_of_atoms": 0.975, "formation_energy_eV_per_atom": -3.071, "structure_is_from": "the Materials Project"}, {"formula": "Al", "share_of_atoms": 0.025}], "energy_above_that_mixture_meV_per_atom": -261}, "measured": ["Measured on Al2O3 (α, R-3c): band gap 8.8 eV (300 K).", "Measured on Al2O3 (α (corundum), R-3c): band gap 9.0 eV (approximate value).", "Measured on Al2O3 (phase not stated): cohesive energy 3076 kJ/mol (298.15 K, enthalpy of atomisation at 298 K).", "Measured on Al2O3 (phase not stated): cohesive energy 6.39 eV per atom.", "Measured on Al2O3 (phase not stated): density 3.97 g/cm³ (298 K, fiber).", "Measured on Al2O3 (phase not stated): density 4 g/cm³ (300 K).", "Measured on Al2O3 (corundum, R-3c): density 3.986 g/cm³ (from X-ray cell).", "Measured on Al2O3 (rhombohedral, R-3c): formation enthalpy -1675.7 kJ/mol (298 K).", "Measured on Al2O3 (phase not stated): formation enthalpy -1676 kJ/mol (298.15 K).", "Measured on Al2O3 (corundum, R-3c): formation enthalpy -1675.7 kJ/mol (298 K, internally consistent dataset, optimised value).", "Measured on Al2O3 (corundum (alpha), R-3c): optical gap 8.8 eV (300 K, optical spectroscopy).", "Measured on Al2O3 (R-3c): volume 8.53 Å³/atom (diffraction).", "Measured on Al2O3 (R-3c): volume 8.49 Å³/atom (298 K, diffraction).", "Measured on Al2O3 (R-3c): volume 8.47 Å³/atom (diffraction)."], "structure": {"cell": {"a": 9.663, "b": 5.623, "c": 13.546, "beta": 90.57}, "sites": [["Al", "4e", 0.25, 0.25, 0], ["Al", "4i", 0.0027, 0, 0.1224], ["Al", "4i", 0.1664, 0, 0.6609], ["Al", "4i", 0.3246, 0, 0.2072], ["Al", "4i", 0.3329, 0, 0.4528], ["Al", "4i", 0.348, 0, 0.8396], ["Al", "8j", 0.0791, 0.2445, 0.34], ["O", "4i", 0.0037, 0, 0.7418], ["O", "4i", 0.1638, 0, 0.4063], ["O", "4i", 0.177, 0, 0.9165], ["O", "4i", 0.3211, 0, 0.0791], ["O", "4i", 0.3361, 0, 0.5874], ["O", "4i", 0.4945, 0, 0.7475], ["O", "8j", 0.0846, 0.2477, 0.5938], ["O", "8j", 0.0953, 0.2509, 0.0862], ["O", "8j", 0.2394, 0.2711, 0.2544]], "relaxed_in": "r²SCAN", "before_relaxation": {"source": "a calculated one from the Alexandria database", "space_group": "C2/m", "cell": {"a": 9.757, "b": 5.68, "c": 13.678, "beta": 90.6}, "sites": [["Al", "4e", 0.25, 0.25, 0], ["Al", "4i", 0.0032, 0, 0.1225], ["Al", "4i", 0.1666, 0, 0.6609], ["Al", "4i", 0.3238, 0, 0.2072], ["Al", "4i", 0.333, 0, 0.4522], ["Al", "4i", 0.3485, 0, 0.8397], ["Al", "8j", 0.0789, 0.2445, 0.34], ["O", "4i", 0.0039, 0, 0.7418], ["O", "4i", 0.1637, 0, 0.4061], ["O", "4i", 0.1767, 0, 0.9166], ["O", "4i", 0.321, 0, 0.0792], ["O", "4i", 0.3363, 0, 0.587], ["O", "4i", 0.495, 0, 0.7477], ["O", "8j", 0.0847, 0.2476, 0.594], ["O", "8j", 0.0955, 0.2509, 0.0862], ["O", "8j", 0.2391, 0.2714, 0.2545]]}}, "notes_on_the_results": {"notes": ["Through its 4 to 6 O, each Al shares edges with 0 to 5 Al, and corners with 6 to 11 Al (Al–O–Al 119 to 131°).", "The crystal lies 53 meV per atom above another structure of this formula, a measured one (COD 2300448) in space group R-3c. That structure has a formation energy of −3.308 eV per atom and 8.5 Å³ per atom, and is listed with 10 atoms in its primitive cell. On its own mesh of k-points, that structure's gap is 7.1 eV in r²SCAN.", "No moments survive from a start with parallel spins.", "Whether the band gap is direct is left open, since the calculated cell is nearly 3 copies of a smaller one, whose bands it folds together."]}, "run_times": {"relaxation_and_ground_state": ["The learned potential PET-MAD, first guess at the structure, which DFT may not use (40 atoms): 12 s on 4 vCPUs (Intel Xeon).", "r²SCAN single point, 2 runs (40 atoms): 13 s (32 k-points, spin-polarised) and 14 s (120 k-points) on 16 vCPUs (AMD EPYC).", "r²SCAN relaxation (40 atoms, 32 k-points, 4 steps): 8 s on 16 vCPUs (AMD EPYC).", "r²SCAN single point with band energies, 2 runs (40 atoms, 32 k-points): 7 s (bands at 10 k-points) and 14 s (bands at 63 k-points) on 16 vCPUs (AMD EPYC).", "Together these used 16 vCPU-minutes."]}}